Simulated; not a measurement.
{"formula": "Cs2MgGe3Se8", "space_group": "P2_12_12_1", "property": "the gap and the moments in a hybrid functional", "method": {"name": "a hybrid functional, starting from the crystal as relaxed in r²SCAN+rVV10", "program": "dft", "settings": {"hybrid": "PBE0"}, "run_in": "PBE0", "as_run": ["The DFT code calculated the crystal as relaxed in r²SCAN+rVV10, with no atom moved, in PBE0, which has 25% exact exchange at every range, with the rest of exchange and correlation from PBE."], "in_general": "Bands and any moments are made self-consistent in the hybrid from the ground state's magnetic order, with atoms held and without spin–orbit coupling. The less a crystal screens, the more exact exchange it needs. In our tests against 125 nonmagnetic solids' measured gaps, HSE06 was mostly nearer where PBE0 gave under 5 eV, which averaged 0.5 too wide. PBE0 was nearer above. Beyond 6.5 eV both fell short. The DFT code gives the levels and the moments, and our own scripts find the band edges among them."}, "notes": ["The DFT code calculated the crystal as relaxed in r²SCAN+rVV10, with no atom moved, in PBE0, which has 25% exact exchange at every range, with the rest of exchange and correlation from PBE."], "values": {"band_gap_by_PBE0_in_eV": 3.17}, "structure": {"cell": {"a": 7.677, "b": 12.608, "c": 17.796}, "sites": [["Cs", "4a", 0.2292, 0.1865, 0.3487], ["Cs", "4a", 0.243, 0.122, 0.947], ["Mg", "4a", 0.0151, 0.0013, 0.6531], ["Ge", "4a", 0.0136, 0.5252, 0.3459], ["Ge", "4a", 0.2363, 0.5527, 0.6767], ["Ge", "4a", 0.241, 0.5614, 0.0168], ["Se", "4a", -0.0026, 0.4007, 0.4496], ["Se", "4a", 0.0066, 0.9105, 0.2632], ["Se", "4a", 0.0074, 0.1247, 0.7679], ["Se", "4a", 0.0145, 0.1226, 0.5361], ["Se", "4a", 0.2203, 0.3688, 0.6409], ["Se", "4a", 0.2321, 0.1324, 0.151], ["Se", "4a", 0.2342, 0.3774, 0.0512], ["Se", "4a", 0.2397, 0.3703, 0.8427]], "relaxed_in": "r²SCAN+rVV10", "starting_structure": "a measured one from the Crystallography Open Database"}, "notes_on_the_results": {"notes": ["Band gap (PBE0): 3.17 eV, direct, at Γ. r²SCAN+rVV10's own gap is 1.88 eV, and direct."]}, "run_times": {"this_calculation": ["PBE0 single point with band energies (56 atoms, 4 k-points, bands at 3 k-points): 6.2 min on 32 vCPUs (AMD EPYC)."]}}